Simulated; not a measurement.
{"formula": "CsBa2UO5", "space_group": "Immm", "property": "magnetic ordering temperature, exchange couplings and magnons", "method": {"name": "r²SCAN+U (U = 1 eV on uranium) fit to collinear orders' energies, with a classical Monte Carlo", "program": "The DFT code and UppASD 6.0.2", "known_error": "Our tests had too few crystals with such spins to give its error."}, "notes": ["These values belong to the calculated collinear order, which may well not be the real one, and another order would have others.", "The couplings are from the energies of collinear orders, with the relaxed crystal held. 16 runs were made, in cells of up to 36 atoms. The k-meshes have 15 to 30 points.", "The Curie–Weiss temperature is much rougher than an ordering temperature, and can have the wrong sign where couplings compete.", "With the same couplings, quantum spins S would have mean-field and Curie–Weiss temperatures (S + 1)/S times as large as these classical ones.", "With a U the couplings and magnons may still be too strong. Classical spins order too low, which can hide that in the temperature.", "The remaining notes are on the crystal's structure and ground state.", "The ground state's moments on uranium are the spins alone, without the orbital moments that spin–orbit coupling brings. The real moments on uranium, and their order, may be quite different, or they may vanish.", "In our tests on UO₂, CeO₂ and CeF₃, the gap in r²SCAN+U was about 1 to 3 eV too narrow (against the measured gaps in Chen and Kaltsoyannis, J. Phys. Chem. C 126, 11426, 2022; Lukens et al., Chemical Science, 2023; and Itoh et al., Journal of Luminescence, 2009).", "With spin–orbit coupling a gap in r²SCAN+U is usually too narrow, so it needn't be nearer the real one than the gap without.", "r²SCAN+U can choose the wrong magnetic order, or give one to a crystal that really has none."], "caution": "Some of these results are doubtful; see the notes after them.", "structure": {"cell": {"a": 4.435, "b": 6.722, "c": 12.256}, "sites": [["Cs", "2a", 0, 0, 0], ["Ba", "4j", 0.5, 0, 0.2735], ["U", "2c", 0.5, 0.5, 0], ["O", "2d", 0.5, 0, 0.5], ["O", "8l", 0, 0.2115, 0.3689]], "relaxed_in": "r²SCAN+U (U = 1 eV on uranium)", "starting_structure": "a calculated one from the Alexandria database"}, "values": {"neel_temperature_K": null}, "ground_state": {"method": "r²SCAN+U", "program": "dft", "energy_above_hull_meV_per_atom": 0, "magnetic_order": "antiferromagnetic"}, "notes_on_the_results": {"notes": ["Because of the f moments of U, none of the figures below is given as a value.", "They are fitted to E = −Σ J e·e over pairs of unit vectors, so a positive J favours parallel spins. There are 5 couplings, out to 8.9 Å, which take in those of longer bonds. The fit misses the energies by 0.00 meV per spin, where those energies span 2.8 meV per spin. The spins are U 1.0 μB, by the orders' net moments. Spin–orbit coupling is left out, and the functional describes the f moments of U badly, so what follows may be far from the truth.", "The chief couplings in meV, each with the first atom's number of such neighbours and how their spins lie: U–U −1.39 (2 at 4.43 Å, opposed), 0.00 (2 at 6.72 Å, opposed), 0.00 (8 at 7.33 Å, half opposed), −0.01 (4 at 8.05 Å, parallel), −0.02 (2 at 8.87 Å, parallel).", "All of one atom's couplings add up to: U +2.68 meV. In such a sum each counts as positive where it favours this order. In the model, parallel spins lie 2.8 meV per spin above this order, with the structure held.", "Cooled in UppASD, the model ends in a spiral or canted state, 0.05 meV per spin below this order. That gain is 3.7% of the cooled state's energy. In that state the U–U pairs at 7.33 Å that are opposed in this order have a mean cosine of 0.00, and the U–U pairs at 8.05 Å that are parallel in this order have a mean cosine of −1.00.", "In a classical Monte Carlo (UppASD) the cooled state orders at 1.4 K, against 11 K in mean field. That state isn't the collinear order that was calculated. In one direction its order has next to no stiffness, since its layers or chains are hardly coupled or since couplings cancel, and a lone layer or chain of such spins never quite orders. So the Monte Carlo's figure is only an estimate: the temperature at which the order spreads across the finite sample that was simulated, or across one of its layers. Whether and where the real crystal orders would depend on its anisotropy and on quantum fluctuations, which are left out. The Curie–Weiss temperature is −11 K for these classical spins."]}, "run_times": {"this_property": ["r²SCAN+U single point, 8 runs (18 atoms, 30 k-points, spin-polarised): 49 to 68 s each on 4 vCPUs (Intel Xeon), summing to 7.9 min.", "r²SCAN+U single point, 8 runs (36 atoms, spin-polarised): from 32 s to 75 s (both of those: 18 k-points) on 16 vCPUs, summing to 6.9 min.", "UppASD, classical Heisenberg Monte Carlo temperature scan with the model's ground state (2 spins and 18 couplings per cell, supercells of some thousands of spins): 32 s on 16 vCPUs (AMD EPYC).", "Together these used 2.5 vCPU-hours."]}}